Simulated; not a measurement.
{"formula": "ScPd3Ga2", "space_group": "P6_3/mmc", "property": "relaxed structure and formation energy", "method": {"name": "r²SCAN", "program": "dft", "known_error": "On alloys and other crystals with few anions or none in our tests, it missed measured formation enthalpies by 0.05 eV per atom and volumes by 1.5% on average. Its competing phases and elements may have used any of our builds. Put on one zero, their energies agreed within 0.13 meV per atom in nine of ten, but about one magnetic run in fifty ended in another state."}, "notes": ["A learned potential took the relaxation's first steps, and DFT finished it. No distortion of lower symmetry was looked for, except any that an order of spins or orbitals brings, so the crystal may be unstable against one.", "The hull is built from a list of measured and predicted phases of these elements, in the same method. Most of those were relaxed by a learned potential and then loosely by DFT, which in a few left the potential's cell as it was.", "In our tests the cohesive energies of 22 transition metals missed by 0.4 eV per atom on average, and a compound carries its elements' errors in proportion.", "The states at the Fermi level are averaged over about 0.1 eV.", "A label such as Pd1 counts that element's sites, in the structure's order.", "The formation energy is relative to hcp Sc (ferromagnetic in r²SCAN, unlike the real metal; the moments lower that metal by about 40 meV per Sc atom), fcc Pd (ferromagnetic in r²SCAN, unlike the real metal; the moments lower that metal by about 10 meV per Pd atom) and α-Ga."], "caution": "Some of these results are doubtful; see the notes after them.", "structure": {"cell": {"a": 4.318, "c": 11.821}, "sites": [["Sc", "2b", 0, 0, 0.25], ["Pd", "2a", 0, 0, 0], ["Pd", "4f", "1/3", "2/3", 0.1293], ["Ga", "4f", "1/3", "2/3", 0.5909]], "relaxed_in": "r²SCAN", "before_relaxation": {"source": "a guess, made by putting other elements into another crystal's structure, and relaxing or resizing it with learned potentials", "space_group": "P6_3/mmc", "cell": {"a": 4.324, "c": 11.755}, "sites": [["Sc", "2b", 0, 0, 0.25], ["Pd", "2a", 0, 0, 0], ["Pd", "4f", "1/3", "2/3", 0.1286], ["Ga", "4f", "1/3", "2/3", 0.5943]]}}, "values": {"formation_energy_eV_per_atom": -0.824, "energy_above_hull_meV_per_atom": 0, "cohesive_energy_eV_per_atom": 4.49, "band_gap_eV": 0.0, "states_at_fermi_level_per_eV_per_atom": 0.39, "unenhanced_sommerfeld_coefficient_mJ_per_K2_per_mol_of_atoms": 0.93, "density_g_per_cm3": 8.76, "volume_Å3_per_atom": 15.91, "magnetic_order": "none", "dimensions_of_bonding": 3, "is_polar": false, "nearest_neighbours_Å": {"Pd–Ga": 2.53, "Sc–Pd": 2.87}, "neighbours": {"Sc": "8 Pd (6 at 2.87 and 2 at 2.96 Å) and 6 Ga at 3.12 Å", "Pd1": "6 Ga at 2.71 Å, 6 Pd at 2.92 Å and 2 Sc at 2.96 Å", "Pd2": "4 Ga (3 at 2.53 and 1 at 2.60 Å), 4 Pd (1 at 2.85 and 3 at 2.92 Å) and 3 Sc at 2.87 Å", "Ga": "7 Pd (3 at 2.53, 1 at 2.60 and 3 at 2.71 Å) and 3 Sc at 3.12 Å"}, "shortest_distances_of_other_pairs_Å": {"Ga–Ga": 3.29}, "lowest_mixture_of_other_formulas": [{"formula": "ScPd2Ga", "space_group": "Fm-3m", "share_of_atoms": 0.667, "formation_energy_eV_per_atom": -0.882, "structure_is_from": "the Materials Project"}, {"formula": "PdGa", "space_group": "P2_13", "share_of_atoms": 0.333, "formation_energy_eV_per_atom": -0.656, "structure_is_from": "the Materials Project"}], "energy_above_that_mixture_meV_per_atom": -17}, "notes_on_the_results": {"notes": ["Learned potentials relaxed some other structures of this formula and put them higher, and DFT didn't calculate them, so one may still be lower. The nearest is in space group P-3m1, and is estimated to lie about 45 meV per atom higher.", "The relaxed crystal is itself among the listed phases, one built by analogy with a form of YPd₃Ga₂.", "No lower state came from starting with parallel or opposed spins."]}, "run_times": {"relaxation_and_ground_state": ["The learned potential PET-MAD, first guess at the structure, which DFT may not use (12 atoms): 7 s on 4 vCPUs (AMD EPYC).", "r²SCAN single point, 8 runs (12 atoms): from 12 s (192 k-points, light settings) to 37 s (720 k-points) on 4 vCPUs, summing to 2.9 min.", "r²SCAN single point, 3 runs (24 atoms, spin-polarised, light settings): from 15 s (128 k-points) to 31 s (96 k-points) on 16 vCPUs, summing to 63 s.", "r²SCAN relaxation (12 atoms, 324 k-points, 5 steps): 10 s on 16 vCPUs (AMD EPYC).", "r²SCAN single point with band energies (12 atoms, 324 k-points, bands at 120 k-points): 12 s on 16 vCPUs (AMD EPYC).", "Together these used 35 vCPU-minutes."]}}